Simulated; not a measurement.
{"formula": "Mg2GaAl3", "space_group": "R-3m", "property": "plasma frequency and Fermi velocity", "method": {"name": "r²SCAN", "program": "The DFT code and BoltzTraP2 26.3.1", "known_error": "In our tests on 28 metals, its plasma frequencies missed the measured ones by 13% in the median and were mostly too high, most of all in the magnets Fe and FeSn, at 1.7 and 2.6 times the measured."}, "notes": ["BoltzTraP2 interpolated the bands from 489 irreducible k-points. The sums over the Fermi surface are at 300 K, without spin–orbit coupling. The plasma frequency is Drude's, unscreened. All electrons are taken to have one mean free path λ, which isn't calculated. Correlations that make electrons heavier are left out."], "structure": {"cell": {"a": 5.398, "c": 13.001}, "sites": [["Mg", "6c", 0, 0, 0.3765], ["Ga", "3a", 0, 0, 0], ["Al", "9d", 0.5, 0, 0.5]], "relaxed_in": "r²SCAN", "starting_structure": "a calculated one from the Alexandria database"}, "values": {"plasma_frequency_eV": 8.11, "rms_fermi_velocity_1e5_m_per_s": 11.5, "resistivity_times_mean_free_path_1e-16_ohm_m2": 8.92, "lowest_plasma_frequency_eV": 7.86, "highest_plasma_frequency_eV": 8.58, "resistivity_times_mean_free_path_along_best_axis_1e-16_ohm_m2": 8.14, "resistivity_times_mean_free_path_along_worst_axis_1e-16_ohm_m2": 9.38}, "ground_state": {"method": "r²SCAN", "program": "dft", "energy_above_hull_meV_per_atom": 47, "magnetic_order": "none"}, "notes_on_the_results": {"notes": ["The plasma frequency is 7.86 eV in the ab plane and 8.58 along c, with a root mean square of 8.11. On their own k-mesh, these sums have 0.35 states per eV and atom at the Fermi level.", "The resistivity times λ is 9.38 × 10⁻¹⁶ Ω m² in the ab plane and 8.14 along c, with a harmonic mean of 8.92.", "The remaining notes are on the crystal's structure and ground state.", "The crystal's relaxation began in space group C2/m with 6 atoms in the primitive cell, and ended within 0.03 Å of the higher symmetry of space group R-3m."]}, "run_times": {"this_property": ["r²SCAN single point with band energies, 2 runs (6 atoms, 432 k-points): 8 s (bands at 85 k-points) and 12 s (bands at 189 k-points) on 4 vCPUs (AMD EPYC).", "r²SCAN single point with band energies, 3 runs (6 atoms, 432 k-points): from 6 s to 7 s (both of those: bands at 320 k-points) on 16 vCPUs (AMD EPYC), summing to 19 s.", "BoltzTraP2, band interpolation and Boltzmann transport, 3 runs (6 atoms, 5 bands): from 10 s (85 irreducible k-points) to 10 s (489 irreducible k-points) on 4 vCPUs (AMD EPYC), summing to 30 s.", "Together these used 8.4 vCPU-minutes."]}}